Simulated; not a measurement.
{"formula": "Sr2Ni5Ga4", "space_group": "Fmmm", "property": "electric field gradients and quadrupole couplings", "method": {"name": "r²SCAN", "program": "our DFT code", "known_error": "In our tests on 74 crystals, 83 quadrupole couplings of various elements lay typically 10% from the measured ones, and within 25% four times in five, though small ones can be far off."}, "notes": ["The gradients are for atoms at rest. Vzz is the tensor's principal value of largest size. A coupling is the size of eQVzz/h, for the isotope's tabulated quadrupole moment Q (Stone, IAEA, INDC(NDS)-0833, 2021). A site's number counts its element's sites in the structure's order."], "caution": "Some of these results are doubtful; see the notes after them.", "values": {"sites": {"Sr": {"Vzz_1e21_V_per_m2": -4.86, "asymmetry": 0.8, "isotope": "87Sr", "quadrupole_coupling_size_MHz": 35.8, "highest_NQR_line_MHz": 5.65}, "Ni1": {"Vzz_1e21_V_per_m2": 0.83, "asymmetry": 0.17, "isotope": "61Ni", "quadrupole_coupling_size_MHz": 3.27, "highest_NQR_line_MHz": 1.64}, "Ni2": {"Vzz_1e21_V_per_m2": -1.13, "asymmetry": 0.39, "isotope": "61Ni", "quadrupole_coupling_size_MHz": 4.41, "highest_NQR_line_MHz": 2.26}, "Ni3": {"Vzz_1e21_V_per_m2": 0.65, "asymmetry": 0.41, "isotope": "61Ni", "quadrupole_coupling_size_MHz": 2.55, "highest_NQR_line_MHz": 1.31}, "Ga": {"Vzz_1e21_V_per_m2": -8.28, "asymmetry": 0.43, "Vzz_axis": "at 35° to its shortest bond (to Ni)", "isotope": "69Ga", "quadrupole_coupling_size_MHz": 34.2, "highest_NQR_line_MHz": 17.6}}}, "structure": {"cell": {"a": 5.415, "b": 9.654, "c": 14.352}, "sites": [["Sr", "8i", 0, 0, 0.3642], ["Ni", "4a", 0, 0, 0], ["Ni", "8e", 0.25, 0.25, 0], ["Ni", "8f", 0.25, 0.25, 0.25], ["Ga", "16m", 0, 0.1653, 0.1267]], "relaxed_in": "r²SCAN", "starting_structure": "a calculated one from the Alexandria database"}, "ground_state": {"method": "r²SCAN", "program": "our DFT code", "energy_above_hull_meV_per_atom": 31, "magnetic_order": "none"}, "notes_on_the_results": {"notes": ["By Löwdin's projections, Ga's p orbital along the axis of Vzz holds 0.91 electrons, and the two across it 0.77 each on average. These counts move charge from anions to cations, so they compare only between sites with like neighbours, and to about 0.03 electron. In our tests an imbalance of under 0.2 electron followed the gradient poorly.", "The gradient at Ni1, Ni2 and Ni3 is less sure than the known error says. In our repeats of gradients over 0.3 × 10²¹ V/m² that passed our other checks, our DFT code's and VASP's sizes differed by over a quarter at 17 of 48 sites of Ni and 12 of 44 of Ir, against 4% of all others.", "At Sr, Ni1, Ni2 and Ni3, a coarser mesh of k-points may change the gradient by up to a quarter, or by 0.04 × 10²¹ V/m² where it is small."]}, "run_times": {"this_property": ["Our DFT code, r²SCAN single point with electric field gradients (11 atoms, 1,152 k-points): 25 s on 16 vCPUs (AMD EPYC).", "Our DFT code, r²SCAN single point with electric field gradients (11 atoms, 500 k-points): 44 s on 4 vCPUs (AMD EPYC).", "Our DFT code, r²SCAN single point (11 atoms, 500 k-points): 61 s on 4 vCPUs (AMD EPYC).", "Together these used 14 vCPU-minutes."]}}